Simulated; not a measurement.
{"formula": "ScTi4Zn5", "space_group": "P4/mmm", "property": "Bader charges", "method": {"name": "r²SCAN, with Bader's analysis of the density", "program": "our DFT code", "known_error": "In our tests on over 100 crystals, our DFT code's and VASP's mean charges of an element differed by 0.01 e in the median, and by about 0.3 e at most, in perchlorates, where our DFT code's match a calculation with all the electrons."}, "notes": ["Sites are numbered by element in the order of the structure's list, and are given only where an element's atoms differ by 0.05 e or more.", "A Bader charge is not an oxidation state: in a salt it's usually smaller, and in an alloy it also counts how the atoms share the space.", "Our own script averages the atoms' charges, and gives any maximum of the density on a bond between two like atoms of a non-metal or metalloid to those atoms.", "Electrons between the atoms, as in an electride, count as an atom's unless the density has a maximum there.", "The remaining notes are on the crystal's structure and ground state.", "r²SCAN can give a metal moments that are too large, or that the real one lacks, and can choose the wrong order."], "caution": "The crystal's structure or ground state is in some doubt; see the notes after the results.", "values": {"mean_charges_e": {"Sc": 1.42, "Ti": 1.1, "Zn": -1.16}, "charges_of_unlike_sites_e": {"Zn1": -1.1, "Zn2": -1.26, "Zn3": -1.09}, "mean_basin_volumes_Å3": {"Sc": 11.9, "Ti": 12.2, "Zn": 19.8}}, "structure": {"cell": {"a": 3.198, "c": 15.615}, "sites": [["Sc", "1a", 0, 0, 0], ["Ti", "2g", 0, 0, 0.2086], ["Ti", "2g", 0, 0, 0.4022], ["Zn", "1d", 0.5, 0.5, 0.5], ["Zn", "2h", 0.5, 0.5, 0.1113], ["Zn", "2h", 0.5, 0.5, 0.3057]], "relaxed_in": "r²SCAN", "starting_structure": "a calculated one from the Alexandria database"}, "ground_state": {"method": "r²SCAN", "program": "our DFT code", "energy_above_hull_meV_per_atom": 34, "magnetic_order": "antiferromagnetic"}, "notes_on_the_results": {"notes": ["The remaining notes are on the crystal's structure and ground state.", "In its magnetic order, a distortion strains the crystal by up to 0.9%, which is averaged out in the structure that is given."]}, "run_times": {"this_property": ["Our DFT code, r²SCAN single point with Bader charges (20 atoms, 312 k-points, spin-polarised): 1.8 min on 16 vCPUs (AMD EPYC)."]}}